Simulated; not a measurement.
{"material": "amorphous SiO₂/largely crystalline HfO₂ with an oxide layer of 50% Ce and 50% Po", "family": "dipole layers between amorphous silica and largely crystalline hafnia", "design": {"dopant": "Ce", "codopant": "Po", "share": 50}, "added_cations_1e14_per_cm2": {"Ce": 3.63, "Po": 3.63}, "method": "Learned potentials made this structure. NEP89 quenched the two films, and PET-MAD relaxed them, and then, with every mass set to 25 u, melted the middle of the stack at 5000 K, held it at 3200 K for 4.5 ps, cooled it to 1400 K in 9 ps and then to 100 K, and relaxed it. r²SCAN at 500 eV (PAW, Γ point, dipole correction) then relaxed it for up to 12 steps, towards 0.12 eV/Å. Atoms tagged 0 stayed where the potentials put them, and those tagged 2 moved as one body. The undoped stacks' and crystalline oxides' values were calculated beforehand in the DFT code, with the same PAW files. A threshold shift is the vacuum step of a blank, which is the same stack with a layer of HfO₂, less this stack's.", "check_against_measurements": "This method missed its check: for six elements, differences between mean shifts were 0.32 V off, where 0.25 was allowed and predicting no change gives 0.44. That supports a large change's direction, and not its size. The other quantities are unchecked. No measured shift was compared for Ce. No measured shift was compared for Po.", "limits": "There is no silicon channel, gate metal or fixed charge, and the layer was put at the interface by hand. The potentials have no explicit long-range electrostatics. PET-MAD's energies favour large dipoles more than r²SCAN's do, so it probably exaggerates differences between layers. The slab's free faces can set its gap. The melt's height is fixed by an assumed volume for each oxide, which the added thickness mostly repeats.", "note": "This is one small glass. Its step scatters from glass to glass by 0.6 to 1.2 V, depending on the layer, so only the mean of many is a prediction. A state's shares are as the DFT code divides it among the atoms, and another division would give other shares.", "zero_of_the_shifts": "The blank only adds HfO₂ to HfO₂, which should shift nothing, yet its vacuum step lies 0.26 ± 0.05 V from that of the stack with no layer, for an unknown cause. So the zero of these shifts is unsure by about that much, and those from the blank were mostly more negative than the measured ones.", "threshold_shift_of_all_cells_V": {"mean": -0.741, "standard_error": 0.06, "cells": 122, "mean_from_the_stack_with_no_layer": -0.474}, "r2SCAN": {"vacuum_step_hafnia_less_silica_eV": -0.784, "slab_gap_eV": 0.953, "highest_filled_state_shares": {"O": 0.95, "Si": 0.0, "Hf": 0.05, "Ce": 0.0, "Po": 0.0}, "lowest_empty_state_shares": {"O": 0.04, "Si": 0.0, "Hf": 0.0, "Ce": 0.96, "Po": 0.0}, "threshold_shift_V": -0.891, "largest_force_left_eV_per_angstrom": 0.282, "dopants": {"Ce": {"effective_coordination_number": 5.43, "oxygen_bond_angstrom": 2.274, "share_of_its_oxygens_on_Si": 0.59, "share_of_its_oxygens_on_Hf": 0.45}, "Po": {"effective_coordination_number": 4.14, "oxygen_bond_angstrom": 2.138, "share_of_its_oxygens_on_Si": 0.56, "share_of_its_oxygens_on_Hf": 0.5}}, "Si_O_Si_bridges": 37, "oxygens_on_one_Si": 22, "O_O_bonds": 0}, "structure_from_the_learned_potentials": {"cell_angstrom": [10.5, 10.5, 30.0], "elements": "O O O Si O O O Si Si Si O O O O Si O O O O O O O O O O Si Si O O O Si Si O Si O O Si O O O Si Si Si O Si O O Si O O O O O O O O Si O Si O O Si Si O Si O Si Si O Si O O O Hf O O Hf O O Hf O O O Hf O O Hf Hf Hf O O Hf Hf O O O Hf Hf O O O O O O O Hf O Hf Hf Hf O O O O O O O Hf O O Hf O O Hf O Hf O O O Hf Hf O Hf O O O O O O O O Hf Hf O O Ce O O O Po O Po O Ce O O O O O O Po O O O O Ce Po Ce", "tags": "100111011010110110000010100110101110001000001010011100100010110000110111221221111112122221112211212222122111121212221111221121111111212112222121111111111111111111111111", "positions_angstrom": [[7.395, 7.973, 11.498], [8.244, 7.063, 5.341], [1.873, 1.411, 7.16], [1.084, 9.119, 13.666], [10.038, 9.235, 14.144], [2.634, 6.188, 10.24], [1.326, 9.439, 7.429], [6.93, 6.4, 11.113], [0.059, 3.042, 9.571], [7.905, 9.722, 8.636], [3.339, 2.219, 13.854], [9.821, 8.393, 6.619], [8.744, 10.413, 11.708], [0.085, 1.313, 13.169], [4.308, 3.884, 6.549], [5.906, 1.224, 14.704], [3.913, 3.5, 11.024], [9.495, 9.501, 8.966], [7.973, 9.884, 5.425], [5.726, 4.216, 5.826], [7.394, 2.097, 5.693], [3.8, 10.243, 7.654], [6.201, 10.324, 12.303], [7.485, 3.846, 7.742], [7.47, 5.871, 9.644], [7.238, 3.66, 6.13], [0.405, 1.994, 6.909], [1.769, 7.838, 17.406], [7.508, 5.518, 12.332], [1.698, 5.361, 7.896], [2.987, 2.929, 15.333], [2.68, 9.256, 8.277], [1.7, 3.356, 9.615], [2.83, 9.631, 11.346], [10.196, 2.122, 10.875], [7.784, 0.582, 7.755], [1.443, 4.853, 6.365], [3.001, 4.612, 5.855], [3.508, 0.486, 11.884], [8.394, 4.509, 5.351], [8.338, 4.94, 8.6], [3.43, 1.327, 7.55], [1.965, 6.646, 8.835], [0.536, 7.417, 8.892], [7.327, 9.622, 11.415], [4.382, 4.26, 8.153], [9.529, 4.288, 9.538], [0.031, 8.687, 8.022], [7.431, 8.528, 7.598], [2.385, 9.733, 9.788], [1.402, 9.323, 12.104], [3.752, 8.304, 11.49], [0.649, 3.451, 6.272], [0.347, 5.81, 5.562], [6.934, 9.875, 9.868], [4.195, 2.248, 6.462], [9.213, 5.822, 5.877], [9.158, 5.789, 7.504], [6.17, 10.306, 15.464], [9.852, 1.128, 6.029], [3.181, 6.025, 12.778], [9.317, 1.402, 12.115], [8.248, 0.815, 6.202], [3.086, 7.684, 8.216], [8.273, 8.459, 6.182], [10.147, 2.132, 8.305], [3.71, 6.682, 11.392], [3.483, 3.419, 9.473], [3.798, 1.894, 9.022], [4.508, 6.573, 17.592], [9.856, 5.887, 13.966], [5.284, 6.303, 11.115], [9.212, 1.075, 22.383], [5.289, 9.911, 23.084], [7.32, 7.04, 21.702], [4.015, 2.769, 24.282], [5.488, 6.232, 22.772], [9.738, 9.813, 20.314], [9.568, 7.975, 22.016], [3.795, 4.608, 20.258], [9.76, 10.417, 17.634], [3.617, 2.33, 16.661], [5.839, 5.713, 17.677], [2.908, 7.794, 24.028], [4.58, 8.122, 18.249], [1.12, 4.445, 22.589], [5.382, 2.699, 22.741], [7.842, 1.032, 23.92], [0.451, 6.441, 22.571], [10.131, 7.613, 18.716], [1.057, 4.083, 12.948], [2.664, 1.56, 18.396], [2.668, 4.448, 23.891], [3.469, 9.749, 24.477], [9.002, 3.986, 22.106], [1.128, 5.357, 16.046], [0.05, 2.643, 22.848], [0.779, 9.331, 18.549], [6.088, 8.18, 23.573], [6.937, 6.019, 24.269], [3.874, 4.352, 22.246], [6.403, 4.417, 22.364], [1.38, 2.759, 15.433], [8.802, 9.553, 23.882], [1.214, 8.39, 23.119], [1.267, 6.405, 19.015], [9.328, 2.574, 15.42], [0.006, 3.892, 16.725], [9.404, 4.245, 20.122], [8.063, 7.654, 23.443], [6.282, 0.019, 17.055], [9.211, 2.702, 24.401], [2.341, 6.033, 20.787], [1.537, 2.778, 24.454], [1.639, 6.203, 24.332], [1.192, 0.786, 22.913], [1.982, 10.427, 17.162], [7.744, 6.279, 17.314], [5.212, 9.26, 20.708], [0.001, 2.587, 20.645], [10.3, 9.882, 22.32], [3.942, 7.822, 22.37], [3.343, 5.905, 18.519], [9.728, 1.233, 19.313], [6.226, 0.089, 24.659], [8.67, 7.483, 20.158], [7.37, 8.151, 18.749], [7.29, 0.674, 19.474], [10.277, 6.056, 20.683], [3.841, 7.802, 20.343], [6.055, 9.628, 18.886], [8.802, 7.679, 16.294], [7.974, 4.345, 23.767], [1.961, 8.353, 19.935], [6.505, 0.97, 22.355], [1.303, 0.552, 19.541], [8.701, 4.756, 16.526], [6.736, 2.784, 24.25], [9.367, 6.078, 23.779], [3.892, 0.972, 22.406], [4.093, 6.06, 24.29], [1.416, 5.685, 14.154], [2.768, 1.168, 24.052], [2.748, 3.266, 19.32], [0.406, 2.162, 17.751], [8.307, 4.275, 14.012], [0.27, 4.708, 18.593], [5.42, 3.124, 20.374], [1.706, 7.726, 14.243], [1.899, 2.382, 12.272], [7.568, 9.725, 14.877], [5.049, 5.614, 14.261], [8.092, 2.351, 12.605], [5.454, 1.738, 12.78], [1.802, 10.229, 14.605], [6.955, 6.122, 15.179], [3.358, 4.51, 14.97], [4.888, 9.35, 15.162], [5.042, 6.212, 20.636], [4.113, 6.765, 16.029], [6.216, 2.26, 18.714], [5.997, 3.803, 13.96], [8.402, 2.87, 19.017], [8.174, 5.696, 19.245], [4.542, 0.844, 18.894], [3.022, 8.856, 16.012], [8.428, 7.881, 14.377], [10.48, 0.843, 15.727]]}, "structure_after_r2SCAN": {"cell_angstrom": [10.5, 10.5, 30.0], "elements": "O O O Si O O O Si Si Si O O O O Si O O O O O O O O O O Si Si O O O Si Si O Si O O Si O O O Si Si Si O Si O O Si O O O O O O O O Si O Si O O Si Si O Si O Si Si O Si O O O Hf O O Hf O O Hf O O O Hf O O Hf Hf Hf O O Hf Hf O O O Hf Hf O O O O O O O Hf O Hf Hf Hf O O O O O O O Hf O O Hf O O Hf O Hf O O O Hf Hf O Hf O O O O O O O O Hf Hf O O Ce O O O Po O Po O Ce O O O O O O Po O O O O Ce Po Ce", "tags": "100111011010110110000010100110101110001000001010011100100010110000110111221221111112122221112211212222122111121212221111221121111111212112222121111111111111111111111111", "positions_angstrom": [[7.506, 7.916, 11.5], [8.244, 7.063, 5.341], [1.873, 1.411, 7.16], [1.258, 9.038, 13.679], [10.21, 9.212, 14.131], [2.628, 6.19, 10.244], [1.326, 9.439, 7.429], [6.926, 6.38, 11.118], [0.056, 3.029, 9.576], [7.905, 9.722, 8.636], [3.499, 2.178, 13.749], [9.821, 8.393, 6.619], [8.868, 10.346, 11.709], [0.192, 1.299, 13.17], [4.308, 3.884, 6.549], [5.981, 0.858, 14.696], [3.846, 3.483, 11.01], [9.495, 9.501, 8.966], [7.973, 9.884, 5.425], [5.726, 4.216, 5.826], [7.394, 2.097, 5.693], [3.8, 10.243, 7.654], [6.318, 10.27, 12.29], [7.485, 3.846, 7.742], [7.539, 5.847, 9.689], [7.238, 3.66, 6.13], [0.405, 1.994, 6.909], [2.118, 7.67, 17.358], [7.238, 5.518, 12.451], [1.698, 5.361, 7.896], [3.13, 2.945, 15.195], [2.68, 9.256, 8.277], [1.7, 3.345, 9.587], [2.947, 9.643, 11.291], [10.228, 2.108, 10.878], [7.784, 0.582, 7.755], [1.443, 4.853, 6.365], [3.001, 4.612, 5.855], [3.676, 0.49, 11.78], [8.394, 4.509, 5.351], [8.338, 4.94, 8.6], [3.43, 1.327, 7.55], [1.965, 6.646, 8.835], [0.536, 7.417, 8.892], [7.454, 9.555, 11.429], [4.382, 4.26, 8.153], [9.535, 4.276, 9.53], [0.031, 8.687, 8.022], [7.431, 8.528, 7.598], [2.374, 9.774, 9.774], [1.575, 9.307, 12.125], [3.87, 8.33, 11.334], [0.649, 3.451, 6.272], [0.347, 5.81, 5.562], [6.988, 9.858, 9.906], [4.195, 2.248, 6.462], [9.213, 5.822, 5.877], [9.158, 5.789, 7.504], [6.127, 9.76, 15.055], [9.852, 1.128, 6.029], [3.423, 6.104, 12.754], [9.434, 1.338, 12.139], [8.248, 0.815, 6.202], [3.086, 7.684, 8.216], [8.273, 8.459, 6.182], [10.147, 2.132, 8.305], [3.788, 6.714, 11.31], [3.466, 3.426, 9.435], [3.798, 1.894, 9.022], [4.781, 6.317, 17.553], [10.02, 5.448, 13.941], [5.309, 6.328, 10.877], [9.62, 0.984, 22.348], [5.696, 9.821, 23.048], [7.714, 6.956, 21.657], [4.422, 2.678, 24.246], [5.895, 6.142, 22.736], [10.097, 9.742, 20.253], [9.974, 7.894, 21.969], [4.163, 4.476, 20.232], [10.16, 10.316, 17.522], [3.746, 2.368, 16.534], [6.137, 5.479, 17.652], [3.316, 7.704, 23.992], [4.832, 7.822, 18.26], [1.528, 4.354, 22.553], [5.789, 2.608, 22.706], [8.249, 0.942, 23.884], [0.858, 6.35, 22.536], [10.48, 7.507, 18.662], [1.432, 4.116, 12.669], [2.997, 1.486, 18.289], [3.075, 4.357, 23.855], [3.876, 9.659, 24.441], [9.409, 3.891, 22.082], [1.301, 5.322, 16.014], [0.457, 2.552, 22.813], [1.166, 9.196, 18.481], [6.495, 8.09, 23.537], [7.344, 5.929, 24.233], [4.282, 4.261, 22.21], [6.81, 4.327, 22.329], [1.513, 2.799, 15.245], [9.21, 9.462, 23.846], [1.621, 8.299, 23.083], [1.608, 6.262, 18.964], [9.476, 2.469, 15.483], [0.241, 3.835, 16.706], [9.734, 4.156, 20.103], [8.47, 7.563, 23.407], [5.937, -0.896, 16.652], [9.618, 2.611, 24.365], [2.721, 5.919, 20.712], [1.944, 2.687, 24.418], [2.046, 6.113, 24.297], [1.6, 0.695, 22.877], [2.433, 10.253, 17.144], [8.001, 6.248, 17.343], [5.506, 9.196, 20.519], [0.358, 2.5, 20.572], [10.707, 9.792, 22.284], [4.349, 7.731, 22.334], [3.606, 5.566, 18.377], [10.133, 1.132, 19.26], [6.633, -0.002, 24.623], [9.041, 7.43, 20.122], [7.692, 8.054, 18.684], [7.602, 0.501, 19.041], [10.636, 5.954, 20.645], [4.178, 7.691, 20.335], [6.273, 9.48, 18.678], [9.099, 7.578, 16.238], [8.382, 4.255, 23.731], [2.292, 8.226, 19.886], [6.913, 0.88, 22.319], [1.658, 0.454, 19.451], [8.905, 4.674, 16.537], [7.143, 2.694, 24.214], [9.774, 5.987, 23.743], [4.299, 0.882, 22.37], [4.5, 5.97, 24.255], [1.67, 5.548, 14.106], [3.175, 1.078, 24.016], [3.13, 3.047, 19.411], [0.805, 2.067, 17.641], [8.426, 4.048, 14.216], [0.589, 4.572, 18.562], [5.838, 2.998, 20.313], [1.755, 7.58, 14.202], [2.118, 2.357, 12.123], [7.564, 9.262, 14.528], [5.343, 5.588, 14.142], [8.168, 2.237, 12.649], [5.608, 1.638, 12.833], [2.038, 10.108, 14.608], [7.207, 6.105, 15.126], [3.483, 4.496, 14.785], [4.883, 8.92, 14.416], [5.393, 6.104, 20.569], [4.464, 6.582, 15.975], [6.584, 2.217, 18.626], [6.123, 3.658, 14.181], [8.743, 2.745, 18.992], [8.526, 5.629, 19.208], [4.948, 0.804, 18.612], [3.369, 8.683, 15.963], [8.76, 7.614, 14.317], [10.788, 0.759, 15.659]]}, "run_times": ["melt and quench of 2 cells with the learned potential PET-MAD, 64 runs (168 atoms): 2,161 to 6,933 s each on 4 vCPUs (AMD EPYC, Intel Xeon).", "r²SCAN relaxation, 127 runs (168 atoms): 713 to 6,654 s each on 16 vCPUs (AMD EPYC, Intel Xeon).", "HSE06 single point, 4 runs (168 atoms): 959 to 1,657 s each on 16 vCPUs (AMD EPYC, Intel Xeon).", "r²SCAN relaxation, with no result as it passed its time limit: 21,604 s on 16 vCPUs (Intel Xeon)."]}